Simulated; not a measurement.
{"material": "amorphous SiO₂/largely crystalline HfO₂ with an oxide layer of 75% Tl and 25% Lu", "family": "dipole layers between amorphous silica and largely crystalline hafnia", "design": {"dopant": "Tl", "codopant": "Lu", "share": 25}, "added_cations_1e14_per_cm2": {"Lu": 1.81, "Tl": 5.44}, "method": "Learned potentials made this structure. NEP89 quenched the two films, and PET-MAD relaxed them, and then, with every mass set to 25 u, melted the middle of the stack at 5000 K, held it at 3200 K for 4.5 ps, cooled it to 1400 K in 9 ps and then to 100 K, and relaxed it. r²SCAN at 500 eV (PAW, Γ point, dipole correction) then relaxed it for up to 12 steps, towards 0.12 eV/Å. Atoms tagged 0 stayed where the potentials put them, and those tagged 2 moved as one body. The undoped stacks' and crystalline oxides' values were calculated beforehand in the DFT code, with the same PAW files. A threshold shift is the vacuum step of a blank, which is the same stack with a layer of HfO₂, less this stack's.", "check_against_measurements": "This method missed its check: for six elements, differences between mean shifts were 0.32 V off, where 0.25 was allowed and predicting no change gives 0.44. That supports a large change's direction, and not its size. The other quantities are unchecked. No measured shift was compared for Lu. No measured shift was compared for Tl.", "limits": "There is no silicon channel, gate metal or fixed charge, and the layer was put at the interface by hand. The potentials have no explicit long-range electrostatics. PET-MAD's energies favour large dipoles more than r²SCAN's do, so it probably exaggerates differences between layers. The slab's free faces can set its gap. The melt's height is fixed by an assumed volume for each oxide, which the added thickness mostly repeats.", "note": "This is one small glass. Its step scatters from glass to glass by 0.6 to 1.2 V, depending on the layer, so only the mean of many is a prediction. A state's shares are as the DFT code divides it among the atoms, and another division would give other shares.", "zero_of_the_shifts": "The blank only adds HfO₂ to HfO₂, which should shift nothing, yet its vacuum step lies 0.26 ± 0.05 V from that of the stack with no layer, for an unknown cause. So the zero of these shifts is unsure by about that much, and those from the blank were mostly more negative than the measured ones.", "threshold_shift_of_all_cells_V": {"mean": -0.872, "standard_error": 0.071, "cells": 125, "mean_from_the_stack_with_no_layer": -0.607}, "r2SCAN": {"vacuum_step_hafnia_less_silica_eV": -0.828, "slab_gap_eV": 3.391, "highest_filled_state_shares": {"Si": 0.01, "O": 0.62, "Hf": 0.03, "Tl": 0.33, "Lu": 0.01}, "lowest_empty_state_shares": {"Si": 0.01, "O": 0.29, "Hf": 0.02, "Tl": 0.67, "Lu": 0.01}, "threshold_shift_V": -1.004, "largest_force_left_eV_per_angstrom": 0.036, "dopants": {"Lu": {"effective_coordination_number": 4.72, "oxygen_bond_angstrom": 2.171, "share_of_its_oxygens_on_Si": 0.5, "share_of_its_oxygens_on_Hf": 0.5}, "Tl": {"effective_coordination_number": 3.4, "oxygen_bond_angstrom": 2.613, "share_of_its_oxygens_on_Si": 0.59, "share_of_its_oxygens_on_Hf": 0.5}}, "Si_O_Si_bridges": 44, "oxygens_on_one_Si": 8, "O_O_bonds": 0}, "structure_from_the_learned_potentials": {"cell_angstrom": [10.5, 10.5, 29.0], "elements": "Si O O O O Si O Si O O O O O O O O Si O O O O Si Si O Si Si Si Si O O O O O O O O O Si O O O Si Si O O O Si O Si Si Si Si O O Si O O O O O O O Si Si O O Si Si O Si O O Hf O O O Hf O O Hf O Hf Hf Hf O O O Hf Hf Hf O O O O O O O O O O O Hf O Hf Hf O O O Hf Hf O Hf O Hf O O O O O Hf Hf O O O O O Hf O O O O Hf Hf O Hf O O O O O O O Hf Hf Tl O Tl Lu O Lu Tl O O Tl Tl Tl O O", "tags": "11111001100110100000000001110111011111111100100110011011011010110000000121211111112121121212121212212222112111111121222221222111221221112222122211111111111111", "positions_angstrom": [[1.313, 9.282, 11.239], [6.347, 3.725, 11.081], [7.92, 9.678, 12.987], [0.953, 7.758, 10.743], [4.088, 0.393, 10.185], [8.188, 0.898, 6.757], [1.486, 5.811, 5.109], [3.749, 1.554, 11.249], [0.183, 5.572, 12.038], [5.612, 6.841, 7.105], [10.018, 4.666, 8.368], [8.754, 3.501, 10.294], [9.152, 4.984, 14.212], [2.063, 1.444, 7.729], [8.667, 9.069, 10.384], [3.98, 1.221, 5.78], [5.26, 0.381, 6.351], [0.76, 6.857, 7.424], [5.217, 0.581, 7.951], [10.128, 4.132, 5.861], [8.543, 2.496, 7.084], [6.962, 6.324, 7.904], [1.515, 7.2, 6.018], [6.756, 0.891, 5.945], [4.861, 9.972, 9.059], [1.316, 6.25, 11.122], [9.591, 2.157, 10.645], [1.351, 2.127, 12.89], [9.312, 0.175, 5.783], [3.352, 3.12, 10.836], [8.102, 5.604, 11.78], [2.75, 5.764, 11.805], [3.102, 7.544, 6.231], [0.0, 9.889, 12.034], [5.058, 1.725, 12.22], [2.608, 9.015, 12.121], [6.222, 9.389, 9.699], [0.951, 2.247, 15.83], [1.505, 10.26, 9.911], [10.385, 1.69, 9.29], [6.924, 5.49, 9.352], [5.781, 3.173, 12.482], [1.259, 4.335, 5.822], [4.125, 8.691, 8.366], [1.53, 5.516, 9.707], [7.865, 5.227, 7.038], [2.407, 1.551, 6.098], [9.362, 7.414, 13.439], [9.338, 5.933, 12.886], [0.943, 5.465, 8.245], [9.067, 4.085, 7.117], [7.723, 9.158, 9.085], [8.589, 1.022, 11.21], [0.387, 9.993, 7.648], [8.885, 9.977, 11.742], [0.982, 1.501, 14.349], [1.448, 0.438, 5.402], [2.491, 1.16, 12.223], [4.584, 4.276, 12.84], [7.754, 7.709, 8.336], [0.15, 2.411, 11.862], [8.077, 10.421, 8.103], [7.6, 4.613, 10.579], [3.152, 4.215, 12.072], [0.643, 8.482, 5.465], [5.111, 9.277, 6.026], [0.287, 9.986, 6.024], [4.492, 8.036, 6.909], [2.027, 2.975, 5.364], [0.948, 0.635, 8.649], [1.867, 4.512, 7.325], [2.085, 3.572, 13.123], [8.439, 9.733, 22.353], [8.65, 2.862, 20.22], [4.558, 9.726, 23.839], [3.344, 2.753, 20.214], [9.856, 0.993, 19.746], [3.471, 9.677, 20.259], [1.105, 7.976, 18.227], [2.098, 6.276, 18.304], [6.397, 4.901, 18.903], [4.59, 8.098, 19.586], [0.604, 0.971, 23.45], [2.143, 2.755, 18.309], [7.324, 0.984, 22.07], [8.742, 6.126, 20.201], [5.689, 10.058, 18.981], [5.856, 0.979, 23.463], [7.798, 6.329, 18.436], [3.196, 6.217, 22.359], [0.675, 2.603, 19.757], [1.749, 9.719, 23.877], [6.451, 7.715, 18.911], [4.558, 6.22, 23.841], [3.702, 6.222, 20.165], [1.75, 6.216, 23.878], [8.937, 4.481, 18.131], [7.003, 6.232, 23.891], [1.753, 2.718, 23.877], [0.874, 4.492, 18.058], [4.608, 4.476, 21.876], [0.606, 7.969, 23.454], [4.604, 0.974, 21.878], [0.605, 4.469, 23.453], [10.119, 5.125, 16.318], [10.201, 3.258, 15.73], [4.561, 2.728, 23.832], [0.772, 1.424, 17.225], [7.442, 2.977, 18.41], [10.341, 8.194, 19.755], [1.311, 6.137, 16.259], [4.455, 0.919, 19.729], [3.445, 4.434, 18.184], [10.175, 4.474, 19.797], [9.851, 0.983, 21.866], [3.445, 1.221, 18.067], [9.856, 7.978, 21.87], [4.608, 7.968, 21.881], [9.808, 9.732, 23.824], [5.855, 4.479, 23.465], [8.441, 6.232, 22.359], [8.314, 6.195, 16.405], [7.326, 7.98, 22.073], [7.004, 2.73, 23.885], [7.001, 9.73, 23.882], [2.367, 2.991, 16.135], [4.671, 4.359, 19.748], [8.319, 1.06, 18.274], [2.077, 0.969, 22.062], [9.81, 6.227, 23.832], [6.887, 3.312, 16.549], [8.439, 2.733, 22.354], [3.194, 9.72, 22.36], [8.615, 9.762, 20.223], [7.526, 9.575, 18.285], [0.832, 6.206, 19.961], [9.853, 4.481, 21.87], [2.082, 7.968, 22.069], [7.326, 4.486, 22.075], [2.078, 4.468, 22.064], [6.406, 6.724, 14.264], [9.812, 2.729, 23.826], [5.857, 7.976, 23.468], [3.194, 2.72, 22.355], [3.893, 9.605, 13.797], [3.688, 7.567, 17.948], [5.549, 7.093, 12.029], [7.12, 4.864, 14.988], [7.419, 9.437, 16.345], [7.817, 8.23, 14.608], [8.254, 1.317, 14.927], [5.778, 2.49, 19.42], [0.628, 10.033, 19.71], [4.803, 1.708, 15.937], [2.15, 9.528, 16.84], [3.474, 5.201, 15.451], [8.954, 8.059, 18.3], [6.772, 3.173, 13.704]]}, "structure_after_r2SCAN": {"cell_angstrom": [10.5, 10.5, 29.0], "elements": "Si O O O O Si O Si O O O O O O O O Si O O O O Si Si O Si Si Si Si O O O O O O O O O Si O O O Si Si O O O Si O Si Si Si Si O O Si O O O O O O O Si Si O O Si Si O Si O O Hf O O O Hf O O Hf O Hf Hf Hf O O O Hf Hf Hf O O O O O O O O O O O Hf O Hf Hf O O O Hf Hf O Hf O Hf O O O O O Hf Hf O O O O O Hf O O O O Hf Hf O Hf O O O O O O O Hf Hf Tl O Tl Lu O Lu Tl O O Tl Tl Tl O O", "tags": "11111001100110100000000001110111011111111100100110011011011010110000000121211111112121121212121212212222112111111121222221222111221221112222122211111111111111", "positions_angstrom": [[1.349, 9.33, 11.245], [6.287, 3.66, 10.928], [7.913, 9.811, 12.931], [1.02, 7.817, 10.698], [4.075, 0.378, 10.181], [8.188, 0.898, 6.757], [1.486, 5.811, 5.109], [3.709, 1.549, 11.228], [0.158, 5.626, 11.884], [5.612, 6.841, 7.105], [10.018, 4.666, 8.368], [8.71, 3.491, 10.195], [9.158, 5.15, 14.031], [2.063, 1.444, 7.729], [8.682, 9.048, 10.368], [3.98, 1.221, 5.78], [5.26, 0.381, 6.351], [0.76, 6.857, 7.424], [5.217, 0.581, 7.951], [10.128, 4.132, 5.861], [8.543, 2.496, 7.084], [6.962, 6.324, 7.904], [1.515, 7.2, 6.018], [6.756, 0.891, 5.945], [4.861, 9.972, 9.059], [1.357, 6.306, 11.065], [9.575, 2.174, 10.572], [1.303, 2.193, 12.832], [9.312, 0.175, 5.783], [3.331, 3.115, 10.779], [8.037, 5.588, 11.664], [2.766, 5.799, 11.775], [3.102, 7.544, 6.231], [0.017, 9.932, 12.005], [5.026, 1.719, 12.19], [2.639, 9.081, 12.135], [6.228, 9.396, 9.692], [0.846, 2.494, 15.731], [1.524, 10.298, 9.909], [10.391, 1.716, 9.234], [6.857, 5.483, 9.309], [5.765, 3.168, 12.365], [1.259, 4.335, 5.822], [4.125, 8.691, 8.366], [1.598, 5.551, 9.668], [7.865, 5.227, 7.038], [2.407, 1.551, 6.098], [9.252, 7.546, 13.124], [9.299, 6.037, 12.672], [0.943, 5.465, 8.245], [9.067, 4.085, 7.117], [7.73, 9.159, 9.08], [8.594, 1.017, 11.102], [0.387, 9.993, 7.648], [8.907, 9.999, 11.691], [0.876, 1.643, 14.306], [1.448, 0.438, 5.402], [2.44, 1.201, 12.202], [4.589, 4.277, 12.746], [7.754, 7.709, 8.336], [0.108, 2.466, 11.795], [8.077, 10.421, 8.103], [7.542, 4.572, 10.491], [3.146, 4.232, 11.996], [0.643, 8.482, 5.465], [5.111, 9.277, 6.026], [0.287, 9.986, 6.024], [4.492, 8.036, 6.909], [2.027, 2.975, 5.364], [0.948, 0.635, 8.649], [1.867, 4.512, 7.325], [2.053, 3.632, 13.034], [8.484, 10.187, 22.017], [8.691, 3.301, 19.879], [4.604, 10.18, 23.503], [3.381, 3.209, 19.889], [9.952, 1.42, 19.35], [3.502, 10.128, 19.929], [1.064, 8.371, 17.85], [2.093, 6.706, 17.992], [6.422, 5.342, 18.595], [4.6, 8.548, 19.258], [0.65, 1.425, 23.114], [2.175, 3.194, 18.08], [7.369, 1.438, 21.734], [8.771, 6.59, 19.859], [5.69, 10.492, 18.619], [5.901, 1.433, 23.127], [7.799, 6.765, 18.11], [3.241, 6.671, 22.023], [0.719, 3.059, 19.537], [1.795, 10.173, 23.541], [6.463, 8.149, 18.617], [4.604, 6.674, 23.504], [3.725, 6.667, 19.832], [1.796, 6.67, 23.541], [8.936, 4.915, 17.808], [7.049, 6.686, 23.555], [1.799, 3.171, 23.54], [0.892, 4.898, 17.786], [4.654, 4.93, 21.539], [0.652, 8.423, 23.118], [4.65, 1.428, 21.542], [0.651, 4.923, 23.117], [10.106, 5.434, 16.024], [10.116, 3.512, 15.616], [4.607, 3.182, 23.496], [0.682, 1.759, 17.189], [7.452, 3.384, 18.126], [10.331, 8.6, 19.422], [1.285, 6.463, 15.927], [4.506, 1.356, 19.414], [3.469, 4.871, 17.852], [10.187, 4.901, 19.487], [9.897, 1.437, 21.53], [3.468, 1.657, 17.777], [9.901, 8.432, 21.534], [4.654, 8.422, 21.545], [9.854, 10.186, 23.488], [5.9, 4.933, 23.129], [8.487, 6.686, 22.022], [8.3, 6.582, 16.054], [7.372, 8.434, 21.737], [7.05, 3.184, 23.549], [7.046, 10.184, 23.546], [2.263, 3.261, 15.931], [4.702, 4.815, 19.419], [8.319, 1.482, 17.946], [2.123, 1.423, 21.726], [9.855, 6.681, 23.496], [6.719, 3.66, 16.325], [8.485, 3.187, 22.018], [3.24, 10.174, 22.024], [8.655, 10.202, 19.871], [7.536, 10.001, 17.985], [0.86, 6.646, 19.648], [9.898, 4.935, 21.533], [2.127, 8.421, 21.733], [7.371, 4.94, 21.738], [2.123, 4.922, 21.728], [6.321, 6.878, 14.048], [9.857, 3.183, 23.49], [5.902, 8.43, 23.132], [3.239, 3.174, 22.019], [4.021, 9.534, 13.823], [3.672, 8.021, 17.629], [5.49, 7.158, 11.783], [7.092, 5.021, 14.72], [7.364, 9.771, 16.052], [7.792, 8.305, 14.504], [8.28, 1.359, 14.652], [5.818, 2.939, 19.171], [0.663, 10.413, 19.421], [4.732, 2.019, 15.628], [2.152, 9.95, 16.576], [3.42, 5.509, 15.188], [8.954, 8.48, 17.947], [6.836, 3.257, 13.512]]}, "run_times": ["melt and quench of 2 cells with the learned potential PET-MAD, 64 runs (158 atoms): 1,978 to 5,809 s each on 4 vCPUs (AMD EPYC, Intel Xeon).", "r²SCAN relaxation, 126 runs (158 atoms): 113 to 1,008 s each on 16 vCPUs (AMD EPYC, Intel Xeon).", "HSE06 single point, 3 runs (158 atoms): 393 to 486 s each on 16 vCPUs (AMD EPYC)."]}